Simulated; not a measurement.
{"formula": "MgGaAlO4", "space_group": "P4_122", "property": "piezoelectric response", "method": {"name": "r²SCAN, from the Berry phases and stresses of strained cells, the Born charges and the vibrations at Γ, at 0 K", "program": "dft", "known_error": "In our tests of r²SCAN on three crystals like wurtzite, d₃₃ was 2 to 20% from the measured one, and a soft crystal's coefficients, or those whose electrons' and atoms' parts largely cancel, can be much further off."}, "notes": ["The coefficients are the independent ones of one domain, in Voigt's notation, with x along a and y in the plane of a and b. e is for a held strain, and d for a free crystal. Both change sign in the inverted crystal.", "The remaining notes are on the crystal's structure and ground state.", "The gap in r²SCAN is typically 20 to 30% too narrow, by our tests."], "caution": "Some of these results are doubtful; see the notes after them.", "values": {"largest_longitudinal_e_C_per_m2": 0.0, "largest_longitudinal_d_pC_per_N": 0.0, "largest_shear_d_pC_per_N": 0.0, "size_of_hydrostatic_d_pC_per_N": 0.0, "largest_longitudinal_g_mV_m_per_N": 0.0, "largest_thickness_coupling_k2_percent": 0.0, "largest_shear_thickness_coupling_k2_percent": 0.0, "largest_clamped_film_e31f_C_per_m2": 0.01, "largest_harvesting_figure_GPa": 0.0, "e_C_per_m2": {"e14": -0.01}, "d_pC_per_N": {"d14": 0.0}, "elastic_constants_GPa": {"C11": 385, "C12": 84.4, "C13": 153, "C33": 304, "C44": 151, "C66": 81.4}}, "structure": {"cell": {"a": 5.769, "c": 8.107}, "sites": [["Mg", "4a", 0, 0.2483, 0], ["Ga", "4c", 0.254, 0.254, 0.375], ["Al", "4b", 0.5, 0.2478, 0], ["O", "8d", 0.0183, 0.2653, 0.7474], ["O", "8d", 0.2648, 0.4854, 0.985]], "relaxed_in": "r²SCAN", "starting_structure": "a calculated one from the Open Quantum Materials Database"}, "ground_state": {"method": "r²SCAN", "program": "dft", "energy_above_hull_meV_per_atom": 0, "magnetic_order": "none"}, "notes_on_the_results": {"notes": ["Its symmetry allows a shear response alone, and no longitudinal one. Of e₁₄, 0.00 comes from the electrons with the atoms held, and −0.01 from the atoms' shifts.", "A plate's most nearly longitudinal thickness vibration has a coupling k² of under 0.1%, however the plate is cut. A shear thickness vibration's k² is under 0.1% in any cut.", "In a film that its substrate holds in the plane, the transverse coefficient e₃₁,f, which is the charge on its faces for a stretch in the plane, is up to 0.01 C/m² in size, with the film's normal along (x, y, z) = (0.37, 0.92, 0.10). The harvesting figure e₃₁,f²/ε is under 0.1 GPa.", "The largest shear coefficient of any cut is 0.0 pC/N in size, with the field along any direction normal to c, and the shear in the plane normal to the field. The crystal isn't polar, so an equal pressure on all sides gives no polarisation.", "No total e here reaches 0.1 C/m², and two programs' values can differ by 0.02 C/m², so e and the figures that follow from it are rough."]}, "run_times": {"this_property": ["r²SCAN DFPT Γ-point phonons, permittivity and Born charges with their ground state (28 atoms, 36 k-points, further k-points of its own for the field's response): 7 s on one H100 GPU.", "r²SCAN single point with Berry-phase polarisation, 3 runs (28 atoms, 75 k-points): 18 to 42 s each on 4 vCPUs (Intel Xeon), summing to 90 s.", "r²SCAN single point with Berry-phase polarisation, 2 runs (28 atoms, 75 k-points): 14 to 15 s each on 16 vCPUs (Intel Xeon).", "Together these used 14 vCPU-minutes and 7 s of an H100."]}}